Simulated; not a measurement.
{"formula": "Ge2Br3F", "space_group": "C2/m", "property": "refractive index and optical absorption", "method": {"name": "r²SCAN+rVV10 by independent particles, moved to HSE06's gap, without excitons, local fields, phonons or spin–orbit coupling", "program": "dft", "known_error": "In our tests on 54 crystals with direct gaps over 1.2 eV, it missed the refractive index measured below the gap by 3% on average, while Abbe numbers were about a quarter too high, and absorption near the edge was often only half the measured."}, "notes": ["Local fields would lower the index and the absorption most for light polarised perpendicular to its chains.", "The onsets share the error of HSE06's gap. In our tests on 31 oxides and halides of Zn, Cd, Ga, In, Ge, Sn or Sb, HSE06's gap was nearly always narrower than the measured one, by 0.55 eV on average.", "The remaining notes are on the crystal's structure and ground state.", "The gap of a halide in r²SCAN+rVV10 is typically 25 to 35% too narrow, by our tests."], "caution": "The crystal's structure or ground state is in some doubt; see the notes after the results.", "structure": {"cell": {"a": 21.256, "b": 3.927, "c": 8.977, "beta": 112.41}, "sites": [["Ge", "4i", 0.0966, 0, 0.3282], ["Ge", "4i", 0.3603, 0, 1.0118], ["Br", "4i", 0.0294, 0, 0.8093], ["Br", "4i", 0.2218, 0, 0.1596], ["Br", "4i", 0.403, 0, 0.4744], ["F", "4i", 0.4013, 0, 0.8652]], "relaxed_in": "r²SCAN+rVV10", "starting_structure": "a calculated one from the Alexandria database"}, "values": {"refractive_index_at_long_wavelengths": 2.12, "electronic_permittivity": 4.5, "refractive_index_at_589_nm": 2.23, "refractive_index_at_589_nm_by_polarisation": {"at 19° from c": 1.99, "along b": 2.3, "at 41° from a": 2.38}, "birefringence_at_long_wavelengths": 0.316, "birefringence_at_589_nm": 0.389, "abbe_number": 13, "onset_of_direct_absorption_at_1_per_μm_eV": 3.48, "onset_above_band_gap_eV": 0.2, "onset_of_direct_absorption_at_10_per_μm_eV": 3.93, "direct_absorption_at_589_nm_per_μm": 0, "efficiency_of_an_ideal_solar_cell_0.5_μm_thick_by_direct_absorption_percent": 1.3}, "ground_state": {"method": "r²SCAN+rVV10", "program": "dft", "energy_above_hull_meV_per_atom": 72, "magnetic_order": "none"}, "notes_on_the_results": {"notes": ["Every transition is moved up by 0.56 eV, which makes the least direct gap 3.38 eV, as in HSE06. The band gap in HSE06 is 3.27 eV, and without phonons nothing is absorbed between the two.", "The transition across r²SCAN+rVV10's least direct gap, at Γ, is forbidden or nearly so: its Kane energy 2|p|²/m is under 0.01 eV. The first transition at that point whose mean Kane energy is 1 eV or more lies 0.64 eV higher.", "Some polarisation reaches 1 per μm at 3.43 eV, and at 3.94 eV all of them do, a spread of 0.50 eV. The first polarisation lies at 17° from c and the last along b, 90° apart.", "Up to 10 eV, the mean ε₂, smoothed by 0.1 eV, has peaks of 4.9 at 4.2 eV and 8.5 at 6.2 eV.", "The remaining notes are on the crystal's structure and ground state.", "The crystal's relaxation moved far from the starting structure."]}, "run_times": {"this_property": ["HSE06 single point with band energies (12 atoms, 36 k-points, bands at 5 k-points): 15 s on 16 vCPUs (AMD EPYC).", "r²SCAN+rVV10 single point with independent-particle optics (12 atoms, 60 k-points, 30-point k-mesh for the optics, 118 bands, k·p interpolation between the k-points): 82 s on 4 vCPUs (Intel Xeon).", "r²SCAN+rVV10 single point with independent-particle optics (12 atoms, 60 k-points, 1 k-point for the optics, 27 empty bands): 52 s on 4 vCPUs (Intel Xeon).", "Together these used 13 vCPU-minutes."]}}